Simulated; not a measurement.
{"formula": "Sc8As3Se4S", "space_group": "R-3m", "property": "relaxed structure and formation energy", "method": {"name": "r²SCAN", "program": "dft", "known_error": "On compounds other than oxides and halides in our tests, it missed measured formation enthalpies by 0.06 eV per atom and volumes by 1.6% on average. Its competing phases and elements may have used any of our builds. Put on one zero, their energies agreed within 0.13 meV per atom in nine of ten, but about one magnetic run in fifty ended in another state."}, "notes": ["A learned potential took the relaxation's first steps, and DFT finished it. No distortion of lower symmetry was looked for, except any that an order of spins or orbitals brings, so the crystal may be unstable against one.", "The hull is built from a list of measured and predicted phases of these elements, in the same method. Most of those were relaxed by a learned potential and then loosely by DFT, which in a few left the potential's cell as it was.", "In our tests the cohesive energies of 22 transition metals missed by 0.4 eV per atom on average, and a compound carries its elements' errors in proportion.", "The states at the Fermi level are averaged over about 0.1 eV.", "A label such as Sc1 counts that element's sites, in the structure's order.", "The formation energy is relative to hcp Sc (ferromagnetic in r²SCAN, unlike the real metal; the moments lower that metal by about 40 meV per Sc atom), black As (not its usual form), trigonal Se and orthorhombic S₈.", "Our list of phases has no other structure of this formula, so none was compared."], "structure": {"cell": {"a": 7.671, "c": 18.981}, "sites": [["Sc", "6c", 0, 0, 0.2452], ["Sc", "18h", 0.1651, 0.8349, 0.5773], ["As", "9d", 0.5, 0, 0.5], ["Se", "3a", 0, 0, 0], ["Se", "9e", 0.5, 0, 0], ["S", "3b", 0, 0, 0.5]], "relaxed_in": "r²SCAN", "before_relaxation": {"source": "a calculated one from the Alexandria database", "space_group": "R-3m", "cell": {"a": 7.692, "c": 19.02}, "sites": [["Sc", "6c", 0, 0, 0.2456], ["Sc", "18h", 0.1644, 0.8356, 0.5775], ["As", "9d", 0.5, 0, 0.5], ["Se", "3a", 0, 0, 0], ["Se", "9e", 0.5, 0, 0], ["S", "3b", 0, 0, 0.5]]}}, "values": {"formation_energy_eV_per_atom": -1.812, "energy_above_hull_meV_per_atom": 18, "cohesive_energy_eV_per_atom": 5.18, "band_gap_eV": 0.0, "states_at_fermi_level_per_eV_per_atom": 0.44, "unenhanced_sommerfeld_coefficient_mJ_per_K2_per_mol_of_atoms": 1.03, "density_g_per_cm3": 4.8, "volume_Å3_per_atom": 20.15, "magnetic_order": "none", "dimensions_of_bonding": 3, "is_polar": false, "nearest_neighbours_Å": {"Sc–S": 2.64, "Sc–As": 2.67, "Sc–Se": 2.78}, "neighbours": {"Sc1": "3 As at 2.67 Å and 3 Se at 2.78 Å [ScAs₃Se₃ octahedron]", "Sc2": "1 S at 2.64 Å, 2 As at 2.67 Å, 3 Se (2 at 2.78 and 1 at 2.81 Å) and 9 Sc at 3.66 to 3.87 Å [ScSAs₂Se₃ octahedron]", "As": "6 Sc at 2.67 Å", "Se1": "6 Sc at 2.81 Å", "Se2": "6 Sc at 2.78 Å", "S": "6 Sc at 2.64 Å"}, "lowest_mixture_of_other_formulas": [{"formula": "Sc2AsSe", "space_group": "P6_3/mmc", "share_of_atoms": 0.75, "formation_energy_eV_per_atom": -1.767, "structure_is_from": "Alexandria"}, {"formula": "Sc2SeS", "space_group": "P6_3/mmc", "share_of_atoms": 0.25, "formation_energy_eV_per_atom": -2.017, "structure_is_by_analogy": true}], "energy_above_that_mixture_meV_per_atom": 18}, "notes_on_the_results": {"notes": ["Through its 3 As and 3 Se, Sc1 shares edges with 12 Sc, and corners with 6 Sc (Sc–As/Se–Sc 180°). Through its 2 As, 3 Se and 1 S, Sc2 shares edges with 12 Sc, and corners with 6 Sc (Sc–S/As/Se–Sc 180°).", "No lower state came from starting with parallel or opposed spins."]}, "run_times": {"relaxation_and_ground_state": ["The learned potential PET-MAD, first guess at the structure, which DFT may not use (16 atoms): 12 s on 4 vCPUs (Intel Xeon).", "r²SCAN single point, 3 runs (16 atoms): from 12 s (5×5×5 k-mesh, light settings) to 13 s (3×3×3 k-mesh, spin-polarised) on 4 vCPUs (AMD EPYC), summing to 37 s.", "r²SCAN single point, 9 runs: from 8 s (16 atoms, 5×5×5 k-mesh, spin-polarised, light settings) to 17 s (16 atoms, 9×9×9 k-mesh) on 16 vCPUs (AMD EPYC), summing to 1.7 min.", "r²SCAN relaxation (16 atoms, 5×5×5 k-mesh, 4 steps): 10 s on 16 vCPUs (AMD EPYC).", "r²SCAN single point with band energies (16 atoms, 5×5×5 k-mesh, bands at 101 k-points): 19 s on 16 vCPUs (AMD EPYC).", "Together these used 38 vCPU-minutes."]}}